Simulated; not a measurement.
{"formula": "AcCuPuO6", "space_group": "C2", "property": "relaxed structure and formation energy", "method": {"name": "r²SCAN", "program": "dft", "known_error": "On compounds of Pa to Cm in our tests, with or without rVV10, it missed over 50 measured formation enthalpies by 0.07 to 0.08 eV per atom and 147 volumes by 2.2% on average."}, "notes": ["A learned potential took the relaxation's first steps, and DFT finished it. No distortion of lower symmetry was looked for, except any that an order of spins or orbitals brings, so the crystal may be unstable against one.", "The values with spin–orbit coupling rest on a further run, with no atom moved and the spins started along c. All the others leave it out. With Pa to Cm we haven't tested the coupling's effect on the formation energy against measurement, and it can differ much between functionals and between programs.", "The hull is built from a list of measured and predicted phases of these elements, in the same method. Most of those were relaxed by a learned potential and then loosely by DFT, which in a few left the potential's cell as it was.", "In our tests the cohesive energies of 22 transition metals missed by 0.4 eV per atom on average, and a compound carries its elements' errors in proportion.", "In our tests the cohesive energies of Th to Cm missed by up to 1 eV per atom.", "The density takes Pu's mass number as 244.", "A label such as O1 counts that element's sites, in the structure's order.", "The formation energy is relative to fcc Cu, fcc Ac, distorted δ-Pu (not its usual form, antiferromagnetic in r²SCAN, unlike the real metal) and O₂ molecules.", "Our list of phases has no other structure of this formula, so none was compared.", "A partly filled 5f shell has several states in r²SCAN, and a calculation can end in one that is up to 0.1 eV per atom above the lowest, with another gap and another ranking of the magnetic orders.", "The moments on plutonium are the spins alone, without the orbital moment, which opposes the spin and is usually as large or larger. The real moments on plutonium, and their order, may be quite different, or they may vanish.", "Actinium and plutonium have no stable isotopes, so this crystal is radioactive.", "Its gap is called direct or indirect in the zone of the magnetic cell, which is twice as large as the crystal's primitive cell and folds its bands. r²SCAN puts the filled 5f levels of plutonium too high and the empty ones too low, so the real gap may be much wider than r²SCAN's, as it was by 1.5 to 2 eV in our tests of three dioxides.", "With spin–orbit coupling a gap in r²SCAN is usually too narrow, so it needn't be nearer the real one than the gap without.", "r²SCAN can choose the wrong magnetic order, or give one to a crystal that really has none."], "values": {"formation_energy_eV_per_atom": -2.404, "energy_above_hull_meV_per_atom": 58, "cohesive_energy_eV_per_atom": 5.48, "band_gap_eV": 0.99, "gap_is_direct": false, "least_direct_gap_eV": 1.01, "density_g_per_cm3": 7.77, "volume_Å3_per_atom": 14.97, "magnetic_order": "antiferromagnetic", "kind_of_order_is_decided_in_this_method": true, "net_moment_μB_per_formula_unit": 0.0, "formation_energy_with_spin_orbit_eV_per_atom": -2.473, "band_gap_with_spin_orbit_eV": 0.82, "dimensions_of_bonding": 3, "is_polar": true, "nearest_neighbours_Å": {"Cu–O": 1.94, "Pu–O": 1.94, "Ac–O": 2.47}, "neighbours": {"Cu": "6 O (2 at 1.94, 2 at 1.98 and 2 at 2.44 Å) [CuO₆ octahedron, uneven bonds, angles 78 to 97°]", "Ac": "6 O (2 at 2.47, 2 at 2.54 and 2 at 2.56 Å) [AcO₆ octahedron, angles 81 to 114°]", "Pu": "6 O (2 at 1.94, 2 at 2.00 and 2 at 2.09 Å) [PuO₆ octahedron, angles 83 to 98°]", "O1": "1 Cu at 1.98 Å, 1 Pu at 2.00 Å and 1 Ac at 2.54 Å", "O2": "1 Pu at 1.94 Å, 1 Cu at 2.44 Å and 1 Ac at 2.56 Å", "O3": "1 Cu at 1.94 Å, 1 Pu at 2.09 Å and 1 Ac at 2.47 Å"}, "shortest_distances_of_other_pairs_Å": {"Cu–Pu": 2.98, "Cu–Ac": 3.81, "Ac–Pu": 3.98}, "lowest_mixture_of_other_formulas": [{"formula": "AcCuO3", "space_group": "Pm-3m", "share_of_atoms": 0.556, "formation_energy_eV_per_atom": -2.277, "structure_is_from": "the Materials Project"}, {"formula": "PuO2", "space_group": "Fm-3m", "share_of_atoms": 0.333, "formation_energy_eV_per_atom": -3.581, "structure_is_from": "the Materials Project"}, {"formula": "O2", "space_group": "C2/m", "share_of_atoms": 0.111, "formation_energy_eV_per_atom": -0.028, "structure_is_from": "the Materials Project"}], "energy_above_that_mixture_meV_per_atom": 58}, "structure": {"cell": {"a": 5.645, "b": 8.812, "c": 5.432, "beta": 94.01}, "sites": [["Cu", "2a", 0, 0, 0], ["Ac", "2b", 0, 0.303, 0.5], ["Pu", "2a", 0, 0.6622, 0], ["O", "4c", 0.128, 0.8326, 0.2135], ["O", "4c", 0.1463, 0.5177, 0.2329], ["O", "4c", 0.1879, 0.1512, 0.184]], "relaxed_in": "r²SCAN", "before_relaxation": {"source": "a calculated one from the Alexandria database", "space_group": "C2", "cell": {"a": 5.693, "b": 8.899, "c": 5.449, "beta": 93.9}, "sites": [["Cu", "2a", 0, 0, 0], ["Ac", "2b", 0, 0.3054, 0.5], ["Pu", "2a", 0, 0.6628, 0], ["O", "4c", 0.129, 0.8326, 0.2161], ["O", "4c", 0.1431, 0.5173, 0.235], ["O", "4c", 0.1879, 0.1525, 0.1843]]}}, "notes_on_the_results": {"notes": ["Through its 6 O, Cu shares edges with 3 Pu, and corners with 6 Ac. Through its 6 O, Ac shares corners with 6 Cu and 6 Pu. Through its 6 O, Pu shares edges with 3 Cu, and corners with 6 Ac."]}, "run_times": {"relaxation_and_ground_state": ["The learned potential PET-OMat, first guess at the structure, which DFT may not use (9 atoms): 10 s on 4 vCPUs (AMD EPYC).", "r²SCAN single point, 8 runs (9 atoms): from 46 s (150 k-points, light settings) to 2.5 min (180 k-points, spin-polarised, light settings) on 4 vCPUs (Intel Xeon), summing to 12 min.", "r²SCAN single point, 27 runs (spin-polarised): from 35 s (9 atoms, 150 k-points, light settings) to 2.5 min (18 atoms, 98 k-points, light settings) on 16 vCPUs (Intel Xeon), summing to 31 min.", "r²SCAN relaxation, 4 runs (spin-polarised): from 56 s (18 atoms, 45 k-points, 6 steps) to 2.3 min (9 atoms, 150 k-points, 6 steps) on 16 vCPUs, summing to 5.5 min.", "r²SCAN single point with band energies, 3 runs (18 atoms, spin-polarised): from 29 s (50 k-points, bands at 11 k-points) to 1.9 min (180 k-points, bands at 152 k-points) on 16 vCPUs (Intel Xeon), summing to 3.7 min.", "r²SCAN+SOC single point with band energies, 2 runs (18 atoms, 50 k-points): 3.5 min (bands at 11 k-points) and 19 min (with a search for the band edges over many further k-points) on 16 vCPUs (Intel Xeon).", "Together these used 18 vCPU-hours."]}}